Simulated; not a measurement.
{"formula": "BaAl4O7", "space_group": "Pnma", "property": "core-level binding energy in X-ray photoemission", "of": {"line": "Ba 3d5/2"}, "method": {"name": "HSE06 without the valence electrons' spin–orbit coupling, with a core electron taken out of one atom in a supercell of 96 atoms, and the valence electrons relaxed (ΔSCF)", "program": "dft", "known_error": "In our tests without moments, this calculation in HSE06 put 15 measured lines of elements past Ti too low by 0.4 to 2.8 eV, and in our runs it put the 3d lines of Ba and Cs about 5 eV below estimates that add r²SCAN's shift to the metal's measured line, so only differences between one element's crystals should be set against measurements."}, "notes": ["The hole leaves the supercell charged. The DFT code adds 0.66 eV for its periodic images, with the electrons' permittivity of 2.8 that it gives in r²SCAN.", "Counted from the valence band's top, an energy tells as much of that top as of the atom's charge, and a spectrum that is counted from the Fermi level would lie higher.", "The energies are the calculation's own, with no measured line to set their scale. In the supercell, the DFT code's search for a lower state of the electrons was off. Satellites, vibrations and surfaces are left out.", "The remaining notes are on the crystal's structure and ground state.", "The gap in r²SCAN is typically 20 to 30% too narrow, by our tests."], "caution": "The crystal's structure or ground state is in some doubt; see the notes after the results.", "structure": {"cell": {"a": 10.263, "b": 12.891, "c": 4.898}, "sites": [["Ba", "4c", 0.1663, 0.25, 0.2266], ["Al", "8d", 0.0922, 0.6319, 0.2937], ["Al", "8d", 0.1569, 0.0016, 0.7997], ["O", "4c", 0.3384, 0.25, 0.7082], ["O", "8d", 0.0693, 0.1162, 0.8025], ["O", "8d", 0.1097, 0.6134, 0.6454], ["O", "8d", 0.1899, 0.5312, 0.1453]], "relaxed_in": "r²SCAN", "starting_structure": "a calculated one from the Materials Project"}, "values": {"binding_energy_from_the_valence_band_top_eV": 774.06, "counted_from": "the valence band's top"}, "ground_state": {"method": "r²SCAN", "program": "dft", "energy_above_hull_meV_per_atom": 40, "magnetic_order": "none"}, "notes_on_the_results": {"notes": ["The same calculation in plain r²SCAN gives 777.70 eV. Part of that difference is the core's own, and alike in all of the element's crystals.", "The remaining notes are on the crystal's structure and ground state.", "The crystal's relaxation began in space group Pmc2_1 with 48 atoms in the primitive cell, and ended within 0.03 Å of the higher symmetry of space group Pnma.", "Another structure of this formula, one built by analogy with a form of SrAl₄O₇, in space group C2/c, lies 23 meV per atom below the crystal."]}, "run_times": {"this_property": ["HSE06 single point (48 atoms, 8 k-points): 1.8 min on 16 vCPUs (AMD EPYC).", "r²SCAN DFPT permittivity and Born charges with their ground state (48 atoms, 16 k-points): 1.9 min on 16 vCPUs (AMD EPYC).", "pydefect, image-charge correction: 2 s on 4 vCPUs (Intel Xeon).", "HSE06 ΔSCF core-level binding energy from a ground state and a spin-polarised core-hole run (96 atoms, 4 k-points): 34 min on 32 vCPUs (AMD EPYC).", "r²SCAN single point (48 atoms, 8 k-points): 22 s on 4 vCPUs (AMD EPYC).", "r²SCAN ΔSCF core-level binding energy from a ground state and a spin-polarised core-hole run (96 atoms, 4 k-points): 47 s on 16 vCPUs (AMD EPYC).", "Together these used 19 vCPU-hours."]}}